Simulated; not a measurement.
{"material": "amorphous SiO₂/largely crystalline HfO₂ with an oxide layer of 75% Mg and 25% Y", "family": "dipole layers between amorphous silica and largely crystalline hafnia", "design": {"dopant": "Mg", "codopant": "Y", "share": 25}, "added_cations_1e14_per_cm2": {"Mg": 5.44, "Y": 1.81}, "method": "Learned potentials made this structure. NEP89 quenched the two films, and PET-MAD relaxed them, and then, with every mass set to 25 u, melted the middle of the stack at 5000 K, held it at 3200 K for 4.5 ps, cooled it to 1400 K in 9 ps and then to 100 K, and relaxed it. r²SCAN at 500 eV (PAW, Γ point, dipole correction) then relaxed it for up to 12 steps, towards 0.12 eV/Å. Atoms tagged 0 stayed where the potentials put them, and those tagged 2 moved as one body. The undoped stacks' and crystalline oxides' values were calculated beforehand in the DFT code, with the same PAW files. A threshold shift is the vacuum step of a blank, which is the same stack with a layer of HfO₂, less this stack's.", "check_against_measurements": "This method missed its check: for six elements, differences between mean shifts were 0.32 V off, where 0.25 was allowed and predicting no change gives 0.44. That supports a large change's direction, and not its size. The other quantities are unchecked. Measured with Y alone, in other stacks: −0.14 V for 0.1 nm of its oxide, and −0.22 V for 0.7 nm (Zheng et al., IEEE Transactions on Electron Devices, 2022).", "limits": "There is no silicon channel, gate metal or fixed charge, and the layer was put at the interface by hand. The potentials have no explicit long-range electrostatics. PET-MAD's energies favour large dipoles more than r²SCAN's do, so it probably exaggerates differences between layers. The slab's free faces can set its gap. The melt's height is fixed by an assumed volume for each oxide, which the added thickness mostly repeats.", "note": "This is one small glass. Its step scatters from glass to glass by 0.6 to 1.2 V, depending on the layer, so only the mean of many is a prediction. A state's shares are as the DFT code divides it among the atoms, and another division would give other shares.", "zero_of_the_shifts": "The blank only adds HfO₂ to HfO₂, which should shift nothing, yet its vacuum step lies 0.26 ± 0.05 V from that of the stack with no layer, for an unknown cause. So the zero of these shifts is unsure by about that much, and those from the blank were mostly more negative than the measured ones.", "threshold_shift_of_all_cells_V": {"mean": -0.3, "standard_error": 0.068, "cells": 128, "mean_from_the_stack_with_no_layer": -0.035}, "r2SCAN": {"vacuum_step_hafnia_less_silica_eV": -0.515, "slab_gap_eV": 4.423, "highest_filled_state_shares": {"O": 0.95, "Si": 0.0, "Hf": 0.03, "Y": 0.01, "Mg": 0.01}, "lowest_empty_state_shares": {"O": 0.53, "Si": 0.09, "Hf": 0.27, "Y": 0.01, "Mg": 0.11}, "threshold_shift_V": -0.902, "largest_force_left_eV_per_angstrom": 0.088, "dopants": {"Mg": {"effective_coordination_number": 4.19, "oxygen_bond_angstrom": 2.006, "share_of_its_oxygens_on_Si": 0.59, "share_of_its_oxygens_on_Hf": 0.5}, "Y": {"effective_coordination_number": 5.48, "oxygen_bond_angstrom": 2.268, "share_of_its_oxygens_on_Si": 0.58, "share_of_its_oxygens_on_Hf": 0.5}}, "Si_O_Si_bridges": 42, "oxygens_on_one_Si": 12, "O_O_bonds": 0}, "structure_from_the_learned_potentials": {"cell_angstrom": [10.5, 10.5, 28.0], "elements": "O O O O O O Si O O O O O Si Si O O Si O O Si O O Si Si O O O Si O Si Si O O O O O Si O O O Si O O Si Si Si O Si Si Si Si Si O O Si Si O O O O O Si O O Si O O O O O O O Hf O Hf Hf O Hf Hf Hf O Hf O O O O O O O Hf Hf O Hf Hf O O O O Hf O O O Hf O O O O Hf O O O O O Hf O O O Hf Hf Hf O Hf O O O Hf Hf O O O O O O O O O O Hf Hf O O O Hf O O Y O O O Mg O Mg Y Mg O O O Mg Mg Mg O", "tags": "11011101000011110100001111110101011001101010001011111001111110011000000121112121222212212121211121221121211211122111211112222122112212222121112211111111111111111", "positions_angstrom": [[8.205, 4.718, 10.418], [1.847, 0.312, 12.784], [5.738, 10.232, 6.202], [7.309, 6.537, 12.226], [5.703, 4.68, 13.515], [2.196, 10.215, 10.212], [6.43, 6.566, 7.431], [1.236, 5.768, 11.961], [1.25, 0.537, 7.315], [0.655, 1.933, 5.195], [3.642, 8.702, 6.641], [6.142, 5.999, 8.952], [4.91, 2.318, 11.656], [5.103, 6.791, 9.967], [10.065, 1.326, 9.005], [6.192, 8.488, 13.608], [0.728, 7.141, 7.832], [4.358, 1.23, 10.585], [9.621, 7.134, 5.285], [8.644, 1.46, 8.17], [10.139, 5.967, 7.589], [3.02, 0.403, 5.522], [4.49, 4.967, 12.503], [8.585, 2.082, 13.364], [7.891, 9.093, 11.722], [8.591, 2.513, 11.745], [10.179, 10.205, 11.667], [1.83, 5.745, 13.563], [0.461, 9.756, 5.09], [6.722, 8.071, 12.131], [0.999, 1.764, 8.352], [4.627, 5.72, 11.07], [2.16, 6.698, 7.179], [1.073, 7.163, 9.432], [5.382, 1.589, 12.988], [4.944, 6.432, 6.716], [1.363, 0.512, 5.699], [7.792, 2.455, 9.119], [8.186, 0.506, 13.408], [7.773, 0.113, 7.944], [3.276, 0.756, 9.502], [8.379, 9.39, 5.773], [6.13, 3.13, 10.956], [7.14, 9.61, 6.83], [4.124, 10.233, 6.58], [3.674, 7.267, 7.351], [2.172, 1.443, 15.207], [10.28, 2.947, 6.18], [0.732, 7.038, 11.005], [9.01, 9.718, 12.74], [1.284, 9.924, 11.563], [7.683, 3.177, 10.553], [3.451, 5.903, 13.383], [0.056, 8.493, 7.236], [9.87, 8.713, 5.783], [2.357, 0.1, 14.317], [10.106, 2.334, 13.818], [1.398, 8.305, 11.757], [3.845, 3.498, 12.101], [9.618, 6.909, 11.006], [7.624, 2.989, 14.289], [9.252, 5.818, 6.233], [8.962, 2.128, 6.718], [5.686, 8.033, 10.86], [8.604, 5.794, 11.57], [9.746, 4.379, 5.589], [3.961, 7.389, 8.946], [6.796, 8.162, 7.494], [7.65, 5.815, 6.638], [4.055, 0.388, 8.073], [0.745, 3.134, 7.495], [2.283, 2.037, 9.262], [5.206, 6.64, 21.38], [8.686, 9.411, 19.143], [5.201, 0.382, 17.475], [8.894, 5.717, 17.313], [5.205, 2.756, 22.853], [6.99, 8.172, 18.784], [3.455, 4.052, 22.483], [1.752, 0.311, 17.228], [1.706, 2.756, 22.856], [6.957, 9.303, 22.481], [10.456, 0.273, 21.095], [6.955, 2.802, 20.899], [0.091, 6.948, 17.155], [5.208, 8.008, 22.851], [5.205, 10.448, 22.905], [3.484, 1.542, 17.421], [3.454, 2.801, 20.898], [1.696, 5.556, 17.676], [3.456, 9.302, 22.481], [5.315, 9.388, 18.916], [6.953, 4.052, 22.483], [10.462, 2.923, 18.706], [1.747, 9.441, 18.794], [1.647, 4.167, 19.11], [3.456, 0.274, 21.092], [7.242, 9.26, 16.985], [8.704, 6.638, 21.381], [10.459, 8.052, 20.895], [3.62, 9.521, 17.022], [8.894, 1.589, 19.244], [10.456, 9.3, 22.482], [1.617, 1.626, 19.139], [3.457, 5.524, 21.094], [3.749, 9.8, 14.08], [5.201, 1.662, 19.227], [1.705, 6.638, 21.379], [8.336, 6.205, 15.458], [0.163, 4.312, 16.964], [7.018, 6.508, 17.647], [8.706, 8.007, 22.852], [8.705, 10.449, 22.91], [6.801, 3.066, 18.689], [5.14, 4.201, 19.062], [5.078, 6.9, 19.179], [10.456, 2.8, 20.901], [8.714, 0.255, 17.666], [10.482, 8.285, 18.791], [3.438, 3.019, 18.804], [10.292, 9.551, 17.129], [5.207, 1.389, 21.381], [3.457, 8.051, 20.896], [1.705, 5.198, 22.906], [5.205, 5.198, 22.908], [5.098, 5.655, 17.42], [1.705, 1.388, 21.383], [8.707, 2.757, 22.856], [6.201, 3.993, 16.787], [8.599, 4.07, 18.517], [8.702, 5.198, 22.909], [6.954, 5.524, 21.094], [1.653, 6.9, 19.268], [6.959, 8.052, 20.896], [1.705, 8.006, 22.85], [6.958, 0.276, 21.093], [1.706, 10.447, 22.908], [3.499, 8.316, 18.764], [10.454, 4.052, 22.485], [3.204, 6.938, 17.26], [5.288, 6.835, 15.762], [8.908, 6.869, 19.166], [8.708, 1.389, 21.384], [10.453, 5.524, 21.095], [5.522, 0.766, 15.55], [3.511, 7.926, 15.204], [10.482, 1.613, 17.066], [3.336, 4.398, 17.163], [1.398, 4.294, 14.073], [0.716, 2.854, 15.379], [1.581, 9.553, 15.335], [7.622, 5.024, 14.064], [5.566, 2.821, 14.974], [7.018, 7.75, 15.479], [1.499, 6.931, 14.59], [9.177, 4.988, 12.822], [7.056, 1.458, 17.468], [0.156, 3.792, 12.669], [0.102, 8.211, 15.366], [5.598, 10.374, 13.849], [9.415, 8.772, 13.95]]}, "structure_after_r2SCAN": {"cell_angstrom": [10.5, 10.5, 28.0], "elements": "O O O O O O Si O O O O O Si Si O O Si O O Si O O Si Si O O O Si O Si Si O O O O O Si O O O Si O O Si Si Si O Si Si Si Si Si O O Si Si O O O O O Si O O Si O O O O O O O Hf O Hf Hf O Hf Hf Hf O Hf O O O O O O O Hf Hf O Hf Hf O O O O Hf O O O Hf O O O O Hf O O O O O Hf O O O Hf Hf Hf O Hf O O O Hf Hf O O O O O O O O O O Hf Hf O O O Hf O O Y O O O Mg O Mg Y Mg O O O Mg Mg Mg O", "tags": "11011101000011110100001111110101011001101010001011111001111110011000000121112121222212212121211121221121211211122111211112222122112212222121112211111111111111111", "positions_angstrom": [[8.245, 4.717, 10.255], [1.874, 0.33, 12.545], [5.738, 10.232, 6.202], [7.372, 6.49, 12.065], [5.809, 4.561, 13.349], [2.234, 10.1, 10.045], [6.43, 6.566, 7.431], [1.343, 5.707, 11.836], [1.25, 0.537, 7.315], [0.655, 1.933, 5.195], [3.642, 8.702, 6.641], [6.142, 5.999, 8.952], [4.952, 2.318, 11.523], [5.093, 6.774, 9.941], [10.058, 1.352, 9.007], [6.317, 8.463, 13.436], [0.728, 7.141, 7.832], [4.365, 1.175, 10.543], [9.621, 7.134, 5.285], [8.644, 1.46, 8.17], [10.139, 5.967, 7.589], [3.02, 0.403, 5.522], [4.558, 4.881, 12.41], [8.673, 2.008, 13.131], [7.945, 9.04, 11.478], [8.515, 2.45, 11.539], [10.233, 10.115, 11.399], [1.93, 5.661, 13.436], [0.461, 9.756, 5.09], [6.808, 8.023, 11.97], [0.999, 1.764, 8.352], [4.62, 5.692, 11.014], [2.16, 6.698, 7.179], [1.125, 7.186, 9.397], [5.562, 1.602, 12.795], [4.944, 6.432, 6.716], [1.363, 0.512, 5.699], [7.733, 2.488, 8.984], [8.292, 0.426, 13.182], [7.773, 0.113, 7.944], [3.275, 0.726, 9.471], [8.379, 9.39, 5.773], [6.068, 3.21, 10.748], [7.14, 9.61, 6.83], [4.124, 10.233, 6.58], [3.674, 7.267, 7.351], [2.326, 1.376, 14.934], [10.28, 2.947, 6.18], [0.806, 7.008, 10.961], [9.083, 9.644, 12.488], [1.332, 9.854, 11.396], [7.638, 3.212, 10.407], [3.554, 5.818, 13.315], [0.056, 8.493, 7.236], [9.87, 8.713, 5.783], [2.488, 0.048, 14.024], [10.224, 2.234, 13.488], [1.486, 8.26, 11.721], [3.852, 3.444, 12.008], [9.699, 6.872, 10.936], [7.777, 2.88, 14.14], [9.252, 5.818, 6.233], [8.962, 2.128, 6.718], [5.683, 8.023, 10.794], [8.672, 5.744, 11.438], [9.746, 4.379, 5.589], [3.961, 7.389, 8.946], [6.796, 8.162, 7.494], [7.65, 5.815, 6.638], [4.055, 0.388, 8.073], [0.745, 3.134, 7.495], [2.262, 2.007, 9.294], [5.394, 6.539, 21.014], [8.86, 9.337, 18.798], [5.401, 0.264, 17.181], [9.061, 5.634, 17.014], [5.394, 2.655, 22.488], [7.164, 8.109, 18.455], [3.644, 3.951, 22.118], [1.952, 0.26, 16.929], [1.894, 2.656, 22.49], [7.145, 9.202, 22.115], [10.644, 0.172, 20.729], [7.144, 2.701, 20.533], [0.244, 6.858, 16.843], [5.396, 7.907, 22.485], [5.394, 10.347, 22.54], [3.702, 1.478, 17.078], [3.642, 2.7, 20.533], [1.873, 5.472, 17.295], [3.644, 9.201, 22.115], [5.477, 9.288, 18.617], [7.142, 3.951, 22.117], [10.637, 2.846, 18.358], [1.914, 9.343, 18.439], [1.842, 4.074, 18.727], [3.644, 0.173, 20.726], [7.372, 9.223, 16.671], [8.892, 6.537, 21.015], [10.648, 7.952, 20.529], [3.798, 9.447, 16.697], [9.066, 1.505, 18.884], [10.644, 9.199, 22.116], [1.799, 1.523, 18.759], [3.645, 5.424, 20.728], [3.865, 9.763, 13.694], [5.408, 1.574, 18.878], [1.894, 6.537, 21.013], [8.51, 6.155, 15.176], [0.314, 4.219, 16.634], [7.196, 6.46, 17.334], [8.894, 7.906, 22.486], [8.894, 10.348, 22.544], [7.005, 2.987, 18.356], [5.336, 4.114, 18.712], [5.238, 6.805, 18.822], [10.645, 2.699, 20.535], [8.882, 0.183, 17.318], [10.652, 8.203, 18.444], [3.64, 2.955, 18.448], [10.437, 9.463, 16.78], [5.395, 1.288, 21.015], [3.645, 7.95, 20.531], [1.894, 5.097, 22.54], [5.394, 5.097, 22.542], [5.284, 5.599, 17.085], [1.894, 1.287, 21.017], [8.895, 2.656, 22.49], [6.473, 3.986, 16.471], [8.797, 3.994, 18.236], [8.89, 5.097, 22.544], [7.143, 5.423, 20.728], [1.846, 6.799, 18.901], [7.148, 7.952, 20.53], [1.894, 7.906, 22.484], [7.146, 0.175, 20.727], [1.895, 10.347, 22.543], [3.658, 8.212, 18.415], [10.643, 3.951, 22.119], [3.372, 6.858, 16.895], [5.474, 6.782, 15.445], [9.082, 6.788, 18.829], [8.896, 1.289, 21.018], [10.642, 5.424, 20.73], [5.659, 0.629, 15.258], [3.695, 7.876, 14.881], [10.646, 1.531, 16.721], [3.548, 4.314, 16.795], [1.492, 4.206, 13.895], [0.806, 2.726, 15.095], [1.748, 9.476, 15.019], [7.713, 4.901, 13.927], [5.704, 2.703, 14.826], [7.196, 7.708, 15.205], [1.608, 6.85, 14.44], [9.248, 4.877, 12.642], [7.232, 1.416, 17.09], [0.29, 3.752, 12.444], [0.234, 8.172, 15.091], [5.718, 10.336, 13.542], [9.523, 8.675, 13.662]]}, "run_times": ["melt and quench of 2 cells with the learned potential PET-MAD, 64 runs (161 atoms): 2,203 to 5,291 s each on 4 vCPUs (AMD EPYC, Intel Xeon).", "r²SCAN relaxation, 128 runs (161 atoms): 107 to 1,640 s each on 16 vCPUs (AMD EPYC, Intel Xeon).", "HSE06 single point, 4 runs (161 atoms): 355 to 599 s each on 16 vCPUs (AMD EPYC)."]}